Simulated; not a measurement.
{"formula": "CdSO4·H2O", "space_group": "P2_1/c", "property": "point defect", "of": {"defect": "interstitial O"}, "method": {"name": "DD-RSH-CAM supercell at one k-point, with the atoms held where r²SCAN left them after a search in PBEsol, and corrected for its size", "program": "VASP 6.6.1, with our DFT code for the band gap and the permittivities, and pydefect 0.10.1 for the correction"}, "notes": ["Charges from +2 to −2 were calculated, in a supercell of 108 atoms whose images lie 10.6 Å apart. There, at one mean-value k-point, away from Γ, VASP relaxed 16 defect structures with PBEsol, and then, with r²SCAN, the best at each charge that the defect held. A relaxation stops, often at its first step in the second functional, once it is predicted to gain under 4 meV more in the first or 8 meV in the second, and that gain is counted. One that runs out of steps may have up to 50 meV left. The size correction (after Kumagai and Oba) uses a static permittivity of 6.5 to 7.8 by axis.", "Each charge's spin was chosen at a k-point that splits degenerate levels, and in PBEsol unless another came close there, so a higher one may be the true one. Only its likeliest places were calculated, so a lower one may have been missed. Only the nearest neighbours are listed, so longer bonds may be left out.", "In our tests on nine oxides of Zn, Cd or main-group metals, DD-RSH-CAM's gap was always wider than the measured one, by 0.7 eV on average. So this gap may be too wide, and levels may lie nearer one edge or both than is given.", "The remaining notes are on the crystal's structure and ground state.", "The gap in r²SCAN is typically 20 to 30% too narrow, by our tests."], "caution": "Some of these results are doubtful; see the notes after them.", "structure": {"cell": {"a": 7.646, "b": 7.438, "c": 8.168, "beta": 122.5}, "sites": [["Cd", "4e", 0.2162, 0.2389, 0.4547], ["H", "4e", 0.2071, 0.5199, 0.6908], ["H", "4e", 0.4267, 0.0696, 0.3003], ["S", "4e", 0.2562, 0.6185, 0.2425], ["O", "4e", 0.1135, 0.7356, 0.6148], ["O", "4e", 0.1328, -0.0001, 0.7885], ["O", "4e", 0.2771, 0.098, 0.235], ["O", "4e", 0.3302, 0.5142, 0.1349], ["O", "4e", 0.4351, 0.6979, 0.4161]], "relaxed_in": "r²SCAN", "starting_structure": "a calculated one from the Materials Project"}, "values": {"host_band_gap_eV": 8.32, "stable_charges": [1, 0, -1, -2], "transition_levels": [{"charges": "+1/0", "above_valence_band_eV": 2.59, "below_conduction_band_eV": 5.73}, {"charges": "0/-1", "above_valence_band_eV": 4.84, "below_conduction_band_eV": 3.48}, {"charges": "-1/-2", "above_valence_band_eV": 6.27, "below_conduction_band_eV": 2.05}]}, "ground_state": {"method": "r²SCAN", "program": "our DFT code", "energy_above_hull_meV_per_atom": 0, "magnetic_order": "none"}, "notes_on_the_results": {"notes": ["VASP then ran DD-RSH-CAM on five of the defect's structures and on the perfect cell, with the atoms held. Those are the states that were stable in r²SCAN or might become so, and the hybrid hasn't tested any other charge. The valence-band top is the perfect cell's highest level, moved by r²SCAN's step from its k-point to the true top, and the gap of 8.3 eV is DD-RSH-CAM's by our DFT code. DD-RSH-CAM's share of exact exchange falls from 100% at short range to 37% at long range, which is the inverse of the crystal's electronic permittivity, and is half way between at 0.3 Å.", "As the Fermi level rises through the gap, the defect's charge goes from +1 to 0, then −1, then −2. (+1/0) lies 2.59 eV above the valence-band top and 5.73 eV below the conduction-band bottom. (0/−1) lies 4.84 eV above the valence-band top and 3.48 eV below the conduction-band bottom. (−1/−2) lies 6.27 eV above the valence-band top and 2.05 eV below the conduction-band bottom.", "Counting from the valence-band top, the study from r²SCAN's energies, in HSE06's gap of 5.6 eV, has (+1/0) at 1.05 eV; (0/−1) at 3.16 eV; (−1/−2) at 4.00 eV. That puts (+1/0) 4.57 eV, (0/−1) 2.46 eV and (−1/−2) 1.62 eV below HSE06's conduction-band bottom.", "At a charge of −2, it has 1 S at 1.50 Å, and one O atom has moved 1.1 Å away from it. At a charge of −1, with one unpaired electron and 80% of the atoms' spin on one O, it has 1 H at 1.02 Å, and one H atom has moved 0.9 Å towards it. At a charge of 0, it has 1 H at 1.35 Å and 1 O at 1.45 Å, and one O atom has moved 0.8 Å away from it. At a charge of +1, with one unpaired electron and 91% of the atoms' spin on two O, it has 1 O at 1.32 Å, and one O atom has moved 0.8 Å away from it.", "At a charge of +2, DD-RSH-CAM leaves a force of 4.7 eV/Å, net of any in the perfect cell, on an atom of a localised state that misses being stable by 0.39 eV, so that state might gain up to some tenths of an eV by relaxing."], "on_the_method": {"known_error": "This sort of defect wasn't checked systematically, but donors' levels deeper than 0.1 eV were 0.4 eV from measured ones on average, and anion vacancies' 0.2 eV."}}, "run_times": {"this_property": ["Our DFT code, r²SCAN DFPT permittivity and Born charges with their ground state (36 atoms, 3×3×3 k-mesh, further k-points of its own for the field's response): 23 s on 16 vCPUs (AMD EPYC).", "Our DFT code, RPA@r²SCAN dielectric matrix at one q-point with its ground state (36 atoms, 2 k-points, 1,634 empty bands, 150 eV screening cutoff): 29 s on 16 vCPUs (AMD EPYC).", "Our DFT code, DD-RSH-CAM single point (36 atoms, 20 k-points): 2.3 min on 16 vCPUs (Intel Xeon).", "Our DFT code, r²SCAN single point (36 atoms, 3×3×3 k-mesh): 8 s on 4 vCPUs (AMD EPYC).", "Our DFT code, HSE06 single point (36 atoms, 20 k-points): 95 s on 16 vCPUs (AMD EPYC).", "Our DFT code, r²SCAN single point with band energies (36 atoms, 48 k-points, bands at 4 k-points): 8 s on 16 vCPUs (AMD EPYC).", "Our DFT code, r²SCAN DFPT Γ-point phonons, permittivity and Born charges with their ground state (36 atoms, 3×3×3 k-mesh, further k-points of its own for the field's response): 82 s on 16 vCPUs (AMD EPYC).", "pydefect, finite-size charge corrections, 19 runs: 2 to 3 s each on 4 vCPUs, summing to 41 s.", "Its runs, timed or not, include those on the perfect crystal, and the semilocal search for the defect's structures."]}}